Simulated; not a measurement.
{"material": "amorphous Ta₅₈Nb₃₄Ti₈ oxide", "family": "optical oxide films and glasses", "design": {"base": "Ta", "second": "Ti", "second_percent": 8, "third": "Nb", "third_percent": 34, "fourth": null, "fourth_percent": 0}, "nominal_atomic_percent": {"Nb": 9.83, "O": 71.1, "Ta": 16.76, "Ti": 2.31}, "method": "One cell of this glass, which learned potentials quenched from the melt and DFT then relaxed. One cell's values scatter about the glass's. Springs kept the hot anions from pairing. So fast a quench leaves more disorder than a real glass has, and the composition may really crystallise or unmix. VASP then calculated the cells in r²SCAN+rVV10 at one k-point, without spin. A cell counts as relaxed if no force is over 0.15 eV/Å. A learned potential proposes how the ions follow a strain or a field, and directions in which it slides are pinned. That can leave one cell's modulus a fifth too high. The moduli are Voigt's averages, an upper bound. Neighbours are counted within 1.32 times the cation's usual distance to its three nearest anions, and their means are over the cations. The mean bond length averages each kind of bond's median. The formation energy is from the elements' crystals and molecules, whose runs had their own cutoff and k-meshes, with no correction. The electrons' responses are plain r²SCAN's. The spectrum is of independent electrons on a finer mesh, with the empty bands raised by HSE06's shift. Tauc's line is fitted where α is 30,000 to 200,000 per cm, and no gap is given where it ends well below the cells' lowest transitions. The index is at 633 nm, from ε∞ in a finite field, with that spectrum's dispersion.", "check_against_measurements": {"summary": "Against measurements on dense films and bulk glasses of oxides and oxynitrides, this method's mean error, and its root-mean-square error in a change, were: density 1% low and 5% (45 cases); Young's modulus 18% low and 21% (29 cases); index 1% high and 3% (34 cases); dielectric constant κ 3% low and 37% (76 cases); Tauc gap 13% low and 23% (31 cases, and 1 with no value). Over amorphous materials of all sorts, they were 1% high and 2% for 50 bond lengths, and 1% high and 13% for 53 coordination numbers. No formation energy or thermal conductivity was compared.", "properties": {"density": {"bar": "met", "least_change_taken_as_resolved": "12%"}, "Young's modulus": {"bar": "missed, with an error in a change of 21% (23% among films), against a bar of 11% and 64% for predicting no change", "least_change_taken_as_resolved": "26%"}, "refractive index": {"bar": "missed, with an error in a change of 4.1% among films, against a bar of 3.5% and 19% for predicting no change", "least_change_taken_as_resolved": "7%"}, "dielectric constant κ": {"bar": "missed, with an error in a change of 37% (45% among films), against a bar of 15% and 90% for predicting no change", "least_change_taken_as_resolved": "57%"}, "Tauc gap": {"bar": "missed, with an error in a change of 23%, against a bar of 9% and 39% for predicting no change", "least_change_taken_as_resolved": "26%"}, "mean bond length": {"bar": "missed, with an error in a change of 2.7% among films, against a bar of 2% and 22% for predicting no change", "least_change_taken_as_resolved": "4%"}, "mean coordination number": {"bar": "missed, with an error in a change of 13% (15% among films), against a bar of 10% and 69% for predicting no change", "least_change_taken_as_resolved": "17%"}}}, "atoms_in_the_cell": {"Nb": 10, "O": 69, "Ta": 16, "Ti": 2}, "density_g_per_cm3": 6.411, "youngs_modulus_gpa": 110.047, "mean_coordination": 5.821, "mean_bond_length_angstrom": 1.977, "formation_energy_ev_per_atom": -2.966, "bulk_modulus_gpa": 87.097, "shear_modulus_gpa": 42.673, "failures": [], "structure_from_the_learned_potential": {"cubic_cell_side_angstrom": 11.03, "positions_angstrom": {"Nb": [[2.028, 6.561, 10.812], [5.528, 9.122, 5.529], [1.907, 4.636, 2.6], [5.409, 5.133, 0.01], [8.13, 0.101, 7.321], [8.282, 8.0, 7.737], [5.629, 3.341, 8.371], [9.757, 3.044, 2.919], [7.241, 2.652, 5.594], [8.096, 10.646, 0.037]], "O": [[8.129, 3.109, 4.02], [9.736, 2.484, 9.064], [4.362, 9.21, 8.985], [4.611, 10.155, 4.25], [4.233, 1.39, 1.914], [8.547, 8.315, 9.774], [0.56, 9.209, 8.787], [10.64, 7.436, 3.989], [10.264, 2.371, 0.929], [7.86, 1.395, 0.269], [2.498, 3.377, 1.396], [6.287, 9.936, 0.075], [1.741, 0.858, 0.782], [4.415, 8.68, 1.855], [7.96, 0.774, 5.344], [6.015, 5.016, 1.824], [3.9, 0.077, 10.516], [2.629, 7.064, 8.564], [7.133, 9.218, 4.479], [6.156, 3.922, 6.724], [2.274, 8.452, 3.956], [7.105, 1.727, 7.456], [3.77, 5.76, 0.453], [4.811, 1.606, 8.503], [1.341, 2.282, 6.806], [2.123, 3.744, 4.353], [8.699, 5.686, 3.658], [8.59, 3.955, 1.558], [1.281, 6.077, 1.391], [4.657, 3.3, 10.759], [3.211, 5.913, 3.117], [7.352, 6.015, 10.99], [9.895, 6.965, 8.054], [8.3, 9.87, 1.835], [4.654, 7.865, 6.783], [0.618, 1.865, 3.056], [2.683, 8.283, 11.013], [5.162, 5.311, 9.003], [10.087, 0.865, 7.229], [3.695, 3.796, 7.708], [10.53, 2.715, 5.107], [0.462, 10.073, 2.616], [9.509, 9.498, 4.336], [9.489, 4.814, 10.115], [8.23, 7.239, 5.938], [0.271, 6.995, 10.068], [5.19, 7.473, 10.418], [0.724, 8.541, 6.392], [10.075, 10.777, 0.175], [5.077, 7.586, 4.435], [8.06, 10.903, 9.136], [6.5, 0.468, 3.048], [1.992, 4.844, 9.786], [5.527, 2.238, 4.773], [7.022, 9.566, 7.002], [2.983, 1.124, 4.488], [2.085, 10.969, 7.833], [9.468, 6.756, 1.171], [0.006, 4.406, 2.913], [4.656, 10.543, 6.751], [0.718, 10.827, 5.317], [7.403, 7.494, 2.687], [9.489, 9.584, 7.239], [7.073, 3.484, 9.718], [8.693, 3.624, 6.612], [2.32, 2.147, 9.614], [0.339, 4.345, 7.716], [6.677, 7.228, 8.193], [9.399, 1.017, 2.894]], "Ta": [[9.36, 6.694, 10.389], [4.553, 9.187, 0.063], [2.048, 3.579, 8.439], [8.145, 10.707, 3.494], [0.076, 0.589, 1.512], [7.788, 5.808, 1.919], [3.882, 10.988, 8.352], [1.41, 2.091, 4.835], [0.523, 9.086, 4.232], [10.309, 2.919, 7.096], [0.357, 10.361, 7.166], [8.678, 7.555, 4.167], [8.854, 3.082, 10.564], [4.662, 7.223, 8.511], [3.327, 1.899, 0.284], [4.73, 0.94, 3.666]], "Ti": [[0.723, 7.608, 8.145], [3.76, 7.652, 3.266]]}}, "structure_relaxed_by_dft": {"cubic_cell_side_angstrom": 10.918, "positions_angstrom": {"Nb": [[1.947, 6.504, 10.809], [5.47, 9.022, 5.481], [1.925, 4.55, 2.639], [5.322, 5.18, 0.038], [8.037, 0.181, 7.18], [8.144, 7.957, 7.66], [5.633, 3.322, 8.288], [9.711, 2.946, 2.9], [7.12, 2.766, 5.506], [8.087, 10.329, 10.841]], "O": [[8.048, 3.075, 3.912], [9.735, 2.516, 8.913], [4.341, 9.097, 8.901], [4.597, 10.026, 4.166], [4.163, 1.361, 1.877], [8.469, 8.401, 9.778], [0.546, 9.111, 8.708], [10.514, 7.329, 3.909], [10.256, 2.308, 0.876], [7.92, 1.253, 0.157], [2.465, 3.325, 1.351], [6.248, 9.738, 0.137], [1.76, 0.783, 0.716], [4.351, 8.551, 1.872], [7.779, 0.813, 5.257], [5.96, 4.915, 1.817], [3.91, 0.072, 10.402], [2.541, 6.966, 8.474], [7.078, 9.11, 4.358], [6.055, 4.019, 6.619], [2.312, 8.287, 4.037], [7.035, 1.872, 7.345], [3.673, 5.694, 0.593], [4.786, 1.609, 8.412], [1.274, 2.285, 6.779], [2.098, 3.664, 4.355], [8.561, 5.604, 3.69], [8.516, 3.847, 1.49], [1.271, 6.095, 1.543], [4.611, 3.31, 10.589], [3.27, 5.736, 3.2], [7.266, 6.009, 10.876], [9.697, 6.888, 8.069], [8.274, 9.726, 1.793], [4.536, 7.771, 6.684], [0.692, 1.791, 3.005], [2.603, 8.236, 10.905], [5.123, 5.269, 8.91], [9.943, 0.907, 7.09], [3.642, 3.794, 7.631], [10.399, 2.657, 5.006], [0.53, 9.89, 2.577], [9.436, 9.415, 4.35], [9.389, 4.772, 10.023], [8.116, 7.19, 5.9], [0.228, 6.945, 10.018], [5.068, 7.32, 10.345], [0.646, 8.452, 6.331], [10.059, 10.552, 0.08], [5.124, 7.441, 4.393], [7.72, 10.828, 8.95], [6.453, 0.506, 2.95], [1.916, 4.796, 9.762], [5.45, 2.338, 4.64], [6.95, 9.477, 6.836], [3.014, 1.088, 4.55], [2.054, 10.866, 7.748], [9.42, 6.606, 1.21], [0.007, 4.349, 2.898], [4.614, 10.447, 6.669], [0.732, 10.739, 5.256], [7.325, 7.412, 2.602], [9.363, 9.538, 7.235], [7.046, 3.431, 9.622], [8.606, 3.777, 6.457], [2.29, 2.096, 9.467], [0.364, 4.461, 7.527], [6.572, 7.223, 8.176], [9.379, 0.957, 2.825]], "Ta": [[9.19, 6.625, 10.315], [4.484, 9.092, 0.091], [2.001, 3.588, 8.345], [8.059, 10.599, 3.434], [0.116, 0.494, 1.448], [7.742, 5.686, 1.945], [3.845, 10.892, 8.287], [1.385, 1.974, 4.809], [0.548, 8.938, 4.211], [10.179, 3.018, 7.006], [0.327, 10.286, 7.107], [8.558, 7.517, 4.114], [8.815, 2.984, 10.489], [4.528, 7.127, 8.415], [3.295, 1.93, 0.237], [4.693, 0.951, 3.606]], "Ti": [[0.66, 7.499, 8.096], [3.766, 7.489, 3.28]]}}, "run_times": ["melt and quench on the learned potential PET-MAD-S 1.6 (with VASP's single points, to correct its pressure), 6 runs (97 to 104 atoms): 3,975 to 5,383 s each on 4 vCPUs (Intel Xeon).", "r²SCAN+rVV10 relaxation in VASP, 6 runs (97 to 104 atoms): 926 to 2,372 s each on 16 vCPUs (AMD EPYC, Intel Xeon).", "r²SCAN response to a field in VASP, 4 runs (97 to 104 atoms): 1,418 to 3,994 s each on 16 vCPUs (AMD EPYC, Intel Xeon).", "r²SCAN response to a field in VASP (again, by damped steps, as the Born charges had missed their sum rule), 3 runs (97 to 104 atoms): 3,453 to 7,406 s each on 16 vCPUs (AMD EPYC, Intel Xeon).", "r²SCAN+rVV10 force constants in VASP, 4 runs (97 to 104 atoms): 690 to 1,052 s each on 16 vCPUs (AMD EPYC, Intel Xeon).", "r²SCAN+rVV10 elastic constants in VASP, 6 runs (97 to 104 atoms): 886 to 2,467 s each on 16 vCPUs (AMD EPYC, Intel Xeon).", "HSE06 levels in VASP, 4 runs (97 to 104 atoms): 327 to 375 s each on 16 vCPUs (AMD EPYC, Intel Xeon).", "r²SCAN optical spectrum in VASP, 4 runs (97 to 104 atoms): 496 to 1,027 s each on 16 vCPUs (AMD EPYC, Intel Xeon)."]}